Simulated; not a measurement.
{"formula": "RbTiF4", "space_group": "Cmcm", "property": "band gap", "method": {"name": "HSE06, without phonons or spin–orbit coupling", "program": "dft", "known_error": "In our tests on 44 magnetic insulators of 3d metals, HSE06 missed the measured gap, mostly an edge of absorption, by 0.7 eV on average, and was usually too wide."}, "notes": ["Whether the gap is direct is judged in the zone of the magnetic cell, which is twice as large as the crystal's primitive cell and folds its bands.", "Excitations within a partly filled d shell can absorb light far below this gap.", "The remaining notes are on the crystal's structure and ground state.", "r²SCAN+U can choose the wrong magnetic order, or give one to a crystal that really has none.", "A U can give moments to a compound with one d electron that really has none, as it does the metal SrVO₃, and VO₂, whose ions really pair."], "structure": {"cell": {"a": 4.076, "b": 12.609, "c": 7.955}, "sites": [["Rb", "4c", 0, 0.2721, 0.25], ["Ti", "4a", 0, 0, 0], ["F", "4b", 0, 0.5, 0], ["F", "4c", 0, 0.0346, 0.25], ["F", "8f", 0, 0.1477, 0.5461]], "relaxed_in": "r²SCAN+U (U = 1.4 eV on Ti)", "starting_structure": "a calculated one, made by putting other elements into a structure from the Materials Project or the Crystallography Open Database and relaxing it with the learned potential PET-OMat"}, "values": {"band_gap_eV": 3.45, "gap_type": "direct", "least_direct_gap_eV": 3.45, "sizes_of_the_largest_moments_within_atomic_spheres_μB": {"Ti": 0.7}}, "ground_state": {"method": "r²SCAN+U", "program": "dft", "energy_above_hull_meV_per_atom": 0, "band_gap_eV": 2.18, "magnetic_order": "antiferromagnetic"}, "run_times": {"this_property": ["HSE06 single point with band energies (24 atoms, 24 k-points, bands at 5 k-points, spin-polarised): 33 s on 16 vCPUs (AMD EPYC)."]}}